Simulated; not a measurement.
{"formula": "Ba3Cu3Sc4O12", "space_group": "I4/mcm", "property": "dielectric response", "method": {"name": "r²SCAN finite displacements for the vibrations and the Born charges, by forces and Berry phases, and HSE06 perturbation theory for the electronic permittivity, at 0 K, in its magnetic order", "program": "dft", "known_error": "In our tests of this method on magnetic insulators in which HSE06 gave a value, most of them with a U, the electronic permittivity was typically 5% from the measured one (12 crystals, whose mean errors reached 10%), and the static one typically 7% (15, many measured at room temperature, whose mean errors reached 21%)."}, "notes": ["Perturbation theory here doesn't take r²SCAN with spin, so the electronic permittivity is HSE06's, on the same structure.", "The indices and the reflectance, at normal incidence, hold well below the gap and above the vibrations, and the polarisability is by Clausius and Mossotti's relation. A single permittivity is a mean over directions, and the single index and the reflectance follow from the mean electronic permittivity. The principal indices are listed lowest first, and the birefringence is their spread.", "Tensors have x along a and y in the plane of a and b, and a Born tensor is that of the atom at its site's listed position, with a row for each direction of the field. An element's sites are numbered in the structure's order.", "The listed frequencies are harmonic, at Γ and transverse, with each degenerate set given once. Stability away from Γ wasn't calculated.", "The remaining notes are on the crystal's structure and ground state.", "r²SCAN can choose the wrong magnetic order, or give one to a crystal that really has none."], "caution": "Some of these results are doubtful; see the notes after them.", "structure": {"cell": {"a": 11.912, "c": 8.38}, "sites": [["Ba", "4c", 0, 0, 0], ["Ba", "8h", 0.223, 0.723, 0], ["Cu", "4b", 0, 0.5, 0.25], ["Cu", "8h", 0.3957, 0.8957, 0], ["Sc", "16j", 0.2416, 0, 0.25], ["O", "16i", 0.1277, 0.1277, 0.25], ["O", "16k", 0.0018, 0.264, 0], ["O", "16l", 0.1155, 0.6155, 0.2695]], "relaxed_in": "r²SCAN", "starting_structure": "a calculated one from the Materials Project"}, "values": {"static_permittivity": 22.7, "electronic_permittivity": 4.22, "ionic_permittivity": 18.5, "refractive_index": 2.06, "principal_refractive_indices": [2.042, 2.062, 2.062], "birefringence": 0.02, "reflectance_below_the_gap": 0.119, "electronic_polarisability_Å3_per_formula_unit": 36.8, "static_permittivity_tensor": [[20.7, 0, 0], [0, 20.7, 0], [0, 0, 26.9]], "electronic_permittivity_tensor": [[4.25, 0, 0], [0, 4.25, 0], [0, 0, 4.17]], "born_charges_e": [{"site": "Ba1", "mean": 2.81, "tensor": [[2.8, 0.11, 0], [-0.11, 2.8, 0], [0, 0, 2.83]]}, {"site": "Ba2", "mean": 2.84, "tensor": [[2.91, 0.19, 0], [0.19, 2.91, 0], [0, 0, 2.7]]}, {"site": "Cu1", "mean": 1.36, "tensor": [[1.85, 0, 0], [0, 1.85, 0], [0, 0, 0.39]]}, {"site": "Cu2", "mean": 1.45, "tensor": [[1.18, -0.78, 0], [-0.78, 1.18, 0], [0, 0, 1.97]]}, {"site": "Sc", "mean": 3.98, "tensor": [[4.4, 0, 0], [0, 3.63, 0.4], [0, 0.39, 3.92]]}, {"site": "O1", "mean": -2.7, "tensor": [[-3.09, 1.15, 0.13], [1.15, -3.09, -0.13], [0.06, -0.06, -1.93]]}, {"site": "O2", "mean": -2.41, "tensor": [[-2.05, -0.38, 0], [-0.51, -2.09, 0], [0, 0, -3.1]]}, {"site": "O3", "mean": -2.06, "tensor": [[-2.07, 0.09, 0.09], [0.09, -2.07, 0.09], [0, 0, -2.02]]}], "infrared_active_frequencies_cm-1": [66, 67, 71, 74, 96, 120, 139, 154, 175, 182, 217, 219, 234, 238, 266, 275, 291, 309, 326, 338, 381, 432, 447, 449, 499, 505, 508, 524, 631], "permittivity_that_each_adds": [0.0, 0.05, 2.91, 4.97, 1.29, 1.01, 0.7, 0.12, 0.02, 0.0, 0.08, 0.18, 0.04, 0.0, 0.83, 1.15, 0.03, 1.56, 0.19, 0.4, 0.7, 0.51, 0.87, 0.53, 0.05, 0.0, 0.02, 0.04, 0.25], "other_optical_frequencies_cm-1": [53, 77, 85, 85, 85, 90, 91, 114, 117, 121, 123, 132, 139, 148, 162, 163, 171, 172, 179, 206, 213, 216, 223, 231, 243, 246, 260, 262, 270, 271, 274, 289, 292, 300, 304, 310, 312, 325, 330, 340, 343, 359, 400, 409, 430, 432, 435, 438, 456, 461, 462, 475, 484, 485, 486, 487, 505, 506, 507, 513, 515, 520, 525, 639, 665, 671, 693], "highest_polar_longitudinal_frequency_cm-1": 703}, "ground_state": {"method": "r²SCAN", "program": "dft", "energy_above_hull_meV_per_atom": 0, "magnetic_order": "ferromagnetic", "kind_of_order_is_decided_in_this_method": false}, "notes_on_the_results": {"notes": ["Of the 18.5 that the ions add to the mean permittivity, 4.97 comes from the vibration at 74 cm⁻¹ (kinetic energy 53% Ba, 25% Cu and 16% O), 2.91 from that at 71 cm⁻¹ (88% Ba) and 1.56 from that at 309 cm⁻¹ (78% O and 13% Sc). The polar vibrations' mean frequency, weighted by what each adds and taken over inverse squares, is 101 cm⁻¹.", "The lowest optical vibration's kinetic energy is 74% Ba and 11% O, and the highest one's 96% O.", "Where the gap without exact exchange is narrow or closed, as it is here, HSE06's electronic permittivity can be far off.", "The structure's symmetry forbids piezoelectricity.", "For comparison, the crystal was relaxed again and calculated wholly in PBEsol, with a U of 7 eV on Cu. Its volume there is 1.5% smaller. Its gap on the k-mesh is then 1.14 eV. That gives a mean electronic permittivity of 5.21 and a static one of 28.5, with the lowest vibration at 45 cm⁻¹. That relaxation, and any run in PBEsol with phonons or Berry phases, count in this record's times, but not in its values.", "The remaining notes are on the crystal's structure and ground state.", "The magnetic order is undecided, since the lowest states are too close to rank with confidence.", "The gap depends on the order: in r²SCAN and on the same k-points, another state, with opposed spins and no net moment, has a gap that is 0.18 eV wider.", "Without a U, the gap in r²SCAN of a compound with moments on an open d shell can be several times too narrow."]}, "run_times": {"this_property": ["r²SCAN finite-difference Γ-point phonons with their ground state (44 atoms, 32 k-points, spin-polarised): 36 min on 16 vCPUs (AMD EPYC).", "r²SCAN single point with Berry-phase polarisation, 25 runs (44 atoms, 4×4×4 k-mesh, spin-polarised): 4.3 to 12 min each on 16 vCPUs (AMD EPYC), summing to 3.4 h.", "HSE06 single point (44 atoms, 3×3×3 k-mesh, spin-polarised): 2.6 min on 16 vCPUs (AMD EPYC).", "HSE06 DFPT permittivity and Born charges with their ground state (44 atoms, 3×3×3 k-mesh, further k-points of its own for the field's response, spin-polarised): 22 min on 32 vCPUs (AMD EPYC).", "PBEsol+U single point, 2 runs (44 atoms, 3×3×3 k-mesh, spin-polarised): 32 to 37 s each on 4 vCPUs (AMD EPYC).", "PBEsol+U single point (44 atoms, 96 k-points, spin-polarised): 45 s on 16 vCPUs (AMD EPYC).", "PBEsol+U search for the lowest filling of the orbitals (44 atoms, 2×2×2 k-mesh, spin-polarised, light settings): 39 s on 4 vCPUs (AMD EPYC).", "PBEsol+U relaxation (44 atoms, 3×3×3 k-mesh, spin-polarised, 5 steps): 26 s on 16 vCPUs (AMD EPYC).", "PBEsol+U single point with band energies, 2 runs (44 atoms, 96 k-points, spin-polarised): 33 s (bands at 6 k-points) and 72 s (bands at 25 k-points) on 16 vCPUs (AMD EPYC).", "PBEsol+U DFPT Γ-point phonons, permittivity and Born charges with their ground state (44 atoms, 32 k-points, further k-points of its own for the field's response, spin-polarised): 8.9 min on 16 vCPUs (AMD EPYC).", "Together these used 79 vCPU-hours."]}}